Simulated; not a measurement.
{"formula": "ZrMnGe", "space_group": "P4/nmm", "property": "Bader charges", "method": {"name": "r²SCAN, with Bader's analysis of the density", "program": "our DFT code", "known_error": "In our tests on over 100 crystals, our DFT code's and VASP's mean charges of an element differed by 0.01 e in the median, and by about 0.3 e at most, in perchlorates, where our DFT code's match a calculation with all the electrons."}, "notes": ["A Bader charge is not an oxidation state: in a salt it's usually smaller, and in an alloy it also counts how the atoms share the space.", "Our own script averages the atoms' charges, and gives any maximum of the density on a bond between two like atoms of a non-metal or metalloid to those atoms.", "Electrons between the atoms, as in an electride, count as an atom's unless the density has a maximum there.", "The remaining notes are on the crystal's structure and ground state.", "r²SCAN can give a metal moments that are too large, or that the real one lacks, and can choose the wrong order.", "r²SCAN's large moments on Mn made several metals' volumes over 5% too large in our tests."], "caution": "The crystal's structure or ground state is in some doubt; see the notes after the results.", "structure": {"origin_choice": 2, "cell": {"a": 3.862, "c": 7.022}, "sites": [["Zr", "2c", 0.25, 0.25, 0.3475], ["Mn", "2a", 0.75, 0.25, 0], ["Ge", "2c", 0.25, 0.25, 0.7472]], "relaxed_in": "r²SCAN", "starting_structure": "a calculated one from the Open Quantum Materials Database"}, "values": {"mean_charges_e": {"Zr": 1.38, "Mn": 0.28, "Ge": -1.65}, "mean_basin_volumes_Å3": {"Zr": 15.9, "Mn": 13.5, "Ge": 23.0}}, "ground_state": {"method": "r²SCAN", "program": "our DFT code", "energy_above_hull_meV_per_atom": 43, "magnetic_order": "ferromagnetic"}, "notes_on_the_results": {"notes": ["The remaining notes are on the crystal's structure and ground state.", "The crystal lies 43 meV per atom above another structure of this formula, one built by analogy with a form of HfMnGe, in space group P-62m.", "Another structure of this formula, one from the Materials Project in space group Pnma, lies 38 meV per atom below the crystal."]}, "run_times": {"this_property": ["Our DFT code, r²SCAN single point with Bader charges (6 atoms, 1,024 k-points, spin-polarised): 67 s on 4 vCPUs (AMD EPYC)."]}}